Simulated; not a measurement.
{"material": "amorphous MgAl₂O₄", "defect": "interstitial C", "method": "These results are calculated by density functional theory, in the hybrid HSE06 unless a key names another functional. The film is modelled by 6 periodic cells, with no surface, which were chosen from 8 for a low energy and a wide gap. First the learned potential PET-MAD-S 1.6 quenched them from the melt at about 60 K/ps, with springs to keep hot anions from pairing. r²SCAN then aged each by keeping whichever of over 100 local disturbances lowered it, and r²SCAN+rVV10 relaxed it to zero stress. Plain r²SCAN then relaxed its atoms once more. Each site is a random hollow of a cell. The film only relaxes about the defect, and isn't melted or annealed with it, so an impurity that was there during growth may be bonded otherwise. The search can move the defect by a bond or more, and to another place at each charge. Our plane-wave PAW DFT code relaxed each charge at fixed volume and spin, first in r²SCAN (500 eV) from distorted starts and from the neighbouring charges' structures, and then in HSE06 (450 eV) from the best of those, at the k-point (¼, ¼, ¼), with Γ too for the band edges. Spin–orbit coupling and zero-point motion are left out. Charged cells have Kumagai and Oba's correction, and vertical levels that of Gake et al., both in our own code, with the film's dielectric constants from perturbation theory in r²SCAN, at Γ in one to three of its cells.", "known_error": "In our tests, mostly on vacancies, H and main-group guests in oxides and nitrides, a site's thermodynamic level in HSE06 moved by 0.05 eV in VASP at the same structures (root mean square), by 0.2 in a cell four times as large, and by 0.2 with 60% more starts, which moved a mean of six sites by 0.1. Most hardly moved, and a few by 1 eV or more. Those starts moved HSE06's vertical levels by 0.4 eV, and formation energies in both HSE06 and r²SCAN by 0.2, apart from two sites in Si₃N₄. Where we compared them, HSE06's gaps of such cells lay from about 1.5 eV under measured ones (SiO₂ and AlN) to about 1 over (Nb₂O₅), so whether a level near an edge is in a real film's gap isn't settled.", "check_against_measurements": "In HSE06, eleven vertical levels in amorphous oxides were 0.9 eV from measured absorption, photoemission and detrapping energies (root mean square), which misses our bar of 0.6, though an absorption also has the attraction that these leave out. The error in a change was 1.2 eV, against 2.1 for predicting none. HSE06's thermodynamic levels in two silicate glasses failed against redox potentials in melts: under 80% of pairs were in order, and changes were worse than predicting none. A melt compensates each charge and these cells don't, and the errors follow the defect's charge, by about 1 eV for each unit.", "definitions": "A level is the Fermi level at which two relaxed charges are equal in energy, whatever barrier lies between them. A vertical level keeps the atoms of its first charge, and has no attraction between electron and hole. Each method's edges are its own highest filled and lowest empty levels of the same cell with nothing added. They can be tail states, and they and the film's own traps can lie on the miscoordinated atoms that a fast quench leaves. U is the level at which a charge gains an electron less that at which it loses one. It is given only at sites where every carrier is on or beside the defect, and the spin on the C changes in both steps with no bond between anions made or broken, so its mean needn't be the difference of the mean levels. A carrier counts as spread if under about half of it lies in a sphere of 15 atoms' volume. So small a cell can't hold a shallow, hydrogen-like state. A state with no unpaired electron is spin-restricted. Each method has its own state of each charge, which is the lowest that it found, except that one with a spread carrier has to be 0.7 eV lower to count, and one with a carrier trapped elsewhere 0.5 eV. Charges that weren't tried can be lower, as the film itself can trap further carriers. A bond is any contact within 0.45 Å of the covalent radii's sum that no third atom bridges at over 80°. Formation energies have the Fermi level at the method's own valence edge, and exchange atoms with graphite. They leave out what the glass itself gained, where undoing the defect shows a gain. If the C held all the change, its formal valence would be the charge. An atom's spin or share is that in its Voronoi cell.", "charges_tried": ["+3", "+2", "+1", "0", "−1", "−2", "−3"], "charges_left_out_as_too_large_for_the_cell": ["+4", "−4"], "site": "4 of 6", "place_angstrom": [10.23, 3.03, 6.11], "the_host_cells_atoms_by_number_of_bonds_in_r2scan": {"Al": {"4": 17, "5": 12, "6": 1}, "Mg": {"4": 2, "5": 10, "6": 3}, "O": {"3": 31, "4": 28, "5": 1}}, "structure_before_relaxing_made_from_the_r2scan_host": {"lattice_angstrom": [[10.444, 0.222, -0.094], [0.224, 10.214, -0.147], [-0.093, -0.145, 10.696]], "positions_angstrom": {"Al1": [1.56, 7.45, 5.1], "Al2": [9.04, 6.85, 1.68], "Al3": [9.81, 1.46, 1.77], "Al4": [3.2, 3.42, 0.84], "Al5": [8.44, 3.86, 2.87], "Al6": [8.09, 1.88, 8.45], "Al7": [9.81, 1.36, 4.62], "Al8": [7.35, 6.23, 4.12], "Al9": [9.14, 6.56, 6.67], "Al10": [1.12, 4.91, 5.64], "Al11": [6.88, 1.6, 2.47], "Al12": [9.56, 4.02, 7.74], "Al13": [4.34, 8.57, 5.95], "Al14": [4.89, 1.39, 5.29], "Al15": [9.99, 6.61, 9.59], "Al16": [1.63, 2.19, 6.66], "Al17": [5.8, 3.65, 0.7], "Al18": [0.41, 9.26, 9.66], "Al19": [5.21, 4.76, 3.37], "Al20": [2.48, 5.48, 3.13], "Al21": [4.63, 5.59, 9.39], "Al22": [2.87, 0.14, 8.32], "Al23": [5.43, 0.89, 10.17], "Al24": [9.54, 8.55, 4.09], "Al25": [2.09, 7.3, 8.08], "Al26": [6.61, 6.91, 7.16], "Al27": [8.11, 9.04, 8.88], "Al28": [4.19, 0.54, 2.51], "Al29": [6.11, 6.61, 1.08], "Al30": [0.45, 1.93, 9.69], "Mg31": [7.06, 9.34, 1.25], "Mg32": [1.3, 8.36, 2.09], "Mg33": [10.09, 9.68, 6.64], "Mg34": [7.19, 3.07, 5.45], "Mg35": [5.02, 8.3, 9.54], "Mg36": [2.17, 4.36, 9.06], "Mg37": [2.09, 2.47, 3.36], "Mg38": [4.05, 5.4, 6.24], "Mg39": [6.93, 9.64, 4.4], "Mg40": [0.44, 4.18, 1.06], "Mg41": [4.25, 7.99, 2.67], "Mg42": [4.82, 2.73, 8.03], "Mg43": [2.34, 0.21, 0.55], "Mg44": [2.3, 10.03, 4.06], "Mg45": [2.82, 6.97, 0.18], "O46": [9.09, 5.72, 8.35], "O47": [3.42, 5.05, -0.1], "O48": [1.19, 6.08, 9.14], "O49": [3.03, 9.58, 2.22], "O50": [10.14, 7.71, 5.7], "O51": [7.15, 3.19, 1.75], "O52": [6.05, 5.21, 0.01], "O53": [2.13, 6.29, 6.5], "O54": [0.07, 0.75, 0.32], "O55": [0.87, 3.11, 7.97], "O56": [8.77, 2.72, 4.21], "O57": [1.8, 3.33, 5.32], "O58": [7.84, 7.93, 4.11], "O59": [1.18, 5.92, 4.21], "O60": [5.8, 6.38, 2.85], "O61": [5.37, 2.8, 6.18], "O62": [1.35, 0.5, 9.12], "O63": [10.02, 5.01, 6.24], "O64": [6.7, 9.49, 9.87], "O65": [6.29, 1.48, 4.11], "O66": [3.06, 1.74, 1.6], "O67": [0.76, 8.47, 8.05], "O68": [2.63, 6.87, 2.15], "O69": [5.97, 6.66, 8.73], "O70": [1.65, 8.66, 0.1], "O71": [5.64, 9.43, 2.85], "O72": [3.16, 1.57, 7.33], "O73": [8.26, 0.61, 2.05], "O74": [6.42, 1.73, 8.91], "O75": [8.63, 5.62, 2.92], "O76": [0.89, 8.78, 4.16], "O77": [5.43, 9.94, 5.75], "O78": [9.87, 8.18, 2.36], "O79": [3.94, -0.04, 9.73], "O80": [4.83, 7.7, 0.66], "O81": [3.22, 8.86, 7.28], "O82": [6.76, 4.44, 4.1], "O83": [4.64, 3.85, 2.01], "O84": [7.59, 6.01, 5.95], "O85": [9.02, 10.15, 4.85], "O86": [0.5, 1.07, 3.29], "O87": [0.56, 0.92, 6.05], "O88": [10.03, 6.04, 0.49], "O89": [8.81, 0.24, 8.41], "O90": [9.7, 3.21, 1.79], "O91": [2.01, 4.08, 2.23], "O92": [7.96, 8.05, 7.43], "O93": [8.31, 2.92, 7.04], "O94": [5.66, 0.99, 1.31], "O95": [7.58, 7.48, 1.01], "O96": [4.03, 4.53, 8.05], "O97": [3.52, 1.23, 4.17], "O98": [3.22, 8.22, 4.66], "O99": [5.18, 7.06, 6.16], "O100": [3.52, 7.06, 9.07], "O101": [1.53, 3.05, 10.5], "O102": [9.43, 8.31, 9.82], "O103": [4.6, 2.6, 10.32], "O104": [3.79, 5.1, 4.29], "O105": [9.31, 2.89, 9.31], "C106": [10.23, 3.03, 6.11]}}, "gap_in_hse06_ev": 5.07, "gap_in_r2scan_ev": 3.99, "levels": [{"charges": "+3/+2", "above_valence_edge_in_hse06_ev": 0.2, "below_conduction_edge_in_hse06_ev": 4.87, "above_valence_edge_in_r2scan_ev": -0.6}, {"charges": "+2/+1", "above_valence_edge_in_hse06_ev": 2.98, "below_conduction_edge_in_hse06_ev": 2.09, "above_valence_edge_in_r2scan_ev": 1.9}, {"charges": "+1/0", "above_valence_edge_in_hse06_ev": 2.58, "below_conduction_edge_in_hse06_ev": 2.49, "above_valence_edge_in_r2scan_ev": 1.92}, {"charges": "0/−1", "above_valence_edge_in_hse06_ev": 3.34, "below_conduction_edge_in_hse06_ev": 1.72, "above_valence_edge_in_r2scan_ev": 2.25}, {"charges": "−1/−2", "above_valence_edge_in_hse06_ev": 4.23, "below_conduction_edge_in_hse06_ev": 0.84, "above_valence_edge_in_r2scan_ev": 3.44}, {"charges": "−2/−3", "above_valence_edge_in_hse06_ev": 3.46, "below_conduction_edge_in_hse06_ev": 1.61, "above_valence_edge_in_r2scan_ev": 2.4}, {"charges": "+2/0", "above_valence_edge_in_hse06_ev": 2.78, "below_conduction_edge_in_hse06_ev": 2.29, "above_valence_edge_in_r2scan_ev": 1.91}, {"charges": "−1/−3", "above_valence_edge_in_hse06_ev": 3.84, "below_conduction_edge_in_hse06_ev": 1.23, "above_valence_edge_in_r2scan_ev": 2.92}], "vertical_levels": [{"from_charge": "+3", "to_charge": "+2", "above_valence_edge_in_hse06_ev": 3.2, "below_conduction_edge_in_hse06_ev": 1.87}, {"from_charge": "+2", "to_charge": "+1", "above_valence_edge_in_hse06_ev": 5.06, "below_conduction_edge_in_hse06_ev": 0.01}, {"from_charge": "+1", "to_charge": "+2", "above_valence_edge_in_hse06_ev": 0.71, "below_conduction_edge_in_hse06_ev": 4.36}, {"from_charge": "+1", "to_charge": "0", "above_valence_edge_in_hse06_ev": 5.36, "below_conduction_edge_in_hse06_ev": -0.29, "notes_on_hse06": ["Here it lies within the conduction band."]}, {"from_charge": "0", "to_charge": "+1", "above_valence_edge_in_hse06_ev": 0.79, "below_conduction_edge_in_hse06_ev": 4.28}, {"from_charge": "0", "to_charge": "−1", "above_valence_edge_in_hse06_ev": 5.7, "below_conduction_edge_in_hse06_ev": -0.64, "notes_on_hse06": ["Here it lies within the conduction band."]}, {"from_charge": "−1", "to_charge": "0", "above_valence_edge_in_hse06_ev": 1.36, "below_conduction_edge_in_hse06_ev": 3.71}, {"from_charge": "−1", "to_charge": "−2", "above_valence_edge_in_hse06_ev": 5.93, "below_conduction_edge_in_hse06_ev": -0.86, "notes_on_hse06": ["Here it lies within the conduction band."]}, {"from_charge": "−2", "to_charge": "−1", "above_valence_edge_in_hse06_ev": 2.57, "below_conduction_edge_in_hse06_ev": 2.5}, {"from_charge": "−3", "to_charge": "−2", "above_valence_edge_in_hse06_ev": 2.27, "below_conduction_edge_in_hse06_ev": 2.8}], "u_by_charge_in_hse06_ev": {"+2": 2.78, "+1": -0.4, "0": 0.76, "−1": 0.88, "−2": -0.77}, "states_in_hse06": [{"charge": "+3", "unpaired_electrons": 1, "carriers": "on or beside the defect", "lowest_of_the_charges_tried_at_fermi_levels": "below 0.20 eV", "formation_energy_in_r2scan_ev": 1.99, "correction_included_in_hse06_ev": 2.06, "bonds_of_the_added_C": "O at 1.24, O at 1.24 Å", "atoms_with_most_spin": [{"atom": "C106", "spin": 0.61}, {"atom": "O63", "spin": 0.13, "from_the_added_atom_angstrom": 1.2, "bonds": "C at 1.24, Al at 1.90 Å"}, {"atom": "O56", "spin": 0.11, "from_the_added_atom_angstrom": 1.2, "bonds": "C at 1.24, Al at 1.99, Mg at 2.28 Å"}], "unpaired_electrons_tried_in_either_method": [1], "starts": {"HSE06": 2, "r²SCAN": 23}, "largest_force_ev_per_angstrom": 0.042, "relaxed_positions_of_atoms_that_moved_over_0.15_angstrom": {"Al5": [8.31, 3.98, 2.67], "Al7": [10.29, 0.65, 4.62], "Al9": [8.97, 6.84, 6.69], "Al10": [1.24, 4.83, 5.77], "Al30": [0.39, 1.77, 9.98], "Mg33": [10.11, 9.74, 6.79], "Mg34": [7.01, 3.13, 5.51], "Mg43": [2.48, 0.08, 0.49], "Mg44": [2.61, 9.89, 4.04], "O46": [9.35, 5.76, 8.08], "O54": [-0.1, 0.66, 0.4], "O55": [0.89, 3.72, 7.44], "O56": [8.92, 2.99, 4.28], "O57": [1.88, 3.29, 5.16], "O63": [9.84, 4.74, 5.34], "O65": [6.4, 1.55, 4.18], "O72": [3.04, 1.69, 7.47], "O76": [0.91, 8.99, 4.39], "O78": [10.01, 8.1, 2.49], "O87": [0.6, 0.91, 6.22], "O105": [9.45, 2.83, 9.18], "C106": [9.68, 3.54, 5.09]}}, {"charge": "+2", "unpaired_electrons": 0, "carriers": "on or beside the defect", "lowest_of_the_charges_tried_at_fermi_levels": "above 0.20 eV and below 2.78 eV", "formation_energy_in_r2scan_ev": 1.39, "correction_included_in_hse06_ev": 0.99, "bonds_of_the_added_C": "O at 1.26, O at 1.34, Al at 2.06 Å", "other_minima": [{"uncorrected_energy_over_this_in_hse06_ev": 0.51, "unpaired_electrons": 0}], "unpaired_electrons_tried_in_either_method": [0, 2], "starts": {"HSE06": 2, "r²SCAN": 27}, "largest_force_ev_per_angstrom": 0.036, "relaxed_positions_of_atoms_that_moved_over_0.15_angstrom": {"Al5": [8.28, 3.94, 2.82], "Al6": [8.14, 1.67, 8.27], "Al7": [10.24, 0.75, 4.77], "Al8": [7.23, 6.27, 3.97], "Al9": [9.1, 6.37, 6.67], "Al12": [9.93, 4.09, 7.85], "Al14": [5.02, 1.46, 5.24], "Al16": [1.89, 2.2, 6.59], "Al19": [5.11, 4.81, 3.26], "Al24": [9.51, 8.38, 4.16], "Al27": [8.07, 8.9, 8.97], "Mg33": [9.72, 9.15, 6.79], "Mg34": [7.0, 3.77, 5.69], "Mg44": [2.5, 10.01, 4.2], "O50": [10.09, 7.49, 5.7], "O55": [1.09, 3.12, 7.91], "O56": [8.65, 3.2, 4.55], "O72": [3.32, 1.59, 7.42], "O74": [6.49, 1.7, 8.75], "O76": [0.85, 8.87, 4.32], "O82": [6.67, 4.5, 3.95], "O84": [7.51, 5.76, 6.06], "O85": [9.06, 9.93, 5.02], "O87": [1.19, 0.76, 5.91], "O89": [8.8, 0.07, 8.43], "O90": [9.62, 3.18, 1.96], "O93": [8.45, 2.48, 6.56], "O105": [9.35, 2.78, 8.96], "C106": [9.05, 2.33, 5.37]}}, {"charge": "+1", "unpaired_electrons": 1, "carriers": "on or beside the defect", "formation_energy_in_r2scan_ev": 3.29, "correction_included_in_hse06_ev": 0.28, "bonds_of_the_added_C": "O at 1.21, Al at 2.02 Å", "atoms_with_most_spin": [{"atom": "C106", "spin": 0.68}, {"atom": "O56", "spin": 0.14, "from_the_added_atom_angstrom": 1.2, "bonds": "C at 1.21, Al at 1.88, Mg at 2.23 Å"}], "unpaired_electrons_tried_in_either_method": [1], "starts": {"HSE06": 2, "r²SCAN": 36}, "largest_force_ev_per_angstrom": 0.02, "relaxed_positions_of_atoms_that_moved_over_0.15_angstrom": {"Al5": [8.29, 3.99, 2.73], "Al7": [10.33, 0.69, 4.66], "Al9": [9.15, 6.4, 6.68], "Al14": [5.06, 1.47, 5.23], "Al16": [1.8, 2.18, 6.62], "Al24": [9.53, 8.4, 4.15], "Mg33": [9.69, 9.26, 6.81], "Mg34": [7.11, 3.65, 5.74], "Mg44": [2.58, 10.0, 4.2], "O56": [8.87, 3.35, 4.4], "O65": [6.47, 1.51, 4.1], "O72": [3.26, 1.63, 7.47], "O84": [7.56, 5.85, 5.98], "O85": [9.11, 9.99, 4.99], "O86": [0.56, 0.97, 3.17], "O87": [1.25, 0.71, 5.84], "O97": [3.68, 1.31, 4.11], "C106": [9.57, 2.53, 4.96]}}, {"charge": "0", "unpaired_electrons": 0, "carriers": "on or beside the defect", "lowest_of_the_charges_tried_at_fermi_levels": "above 2.78 eV and below 3.34 eV", "formation_energy_in_r2scan_ev": 5.22, "bonds_of_the_added_C": "O at 1.28, Al at 1.95, Al at 2.00 Å", "other_minima": [{"uncorrected_energy_over_this_in_hse06_ev": 0.24, "unpaired_electrons": 0}, {"uncorrected_energy_over_this_in_hse06_ev": 0.41, "unpaired_electrons": 2}], "unpaired_electrons_tried_in_either_method": [0, 2], "starts": {"HSE06": 3, "r²SCAN": 51}, "largest_force_ev_per_angstrom": 0.021, "relaxed_positions_of_atoms_that_moved_over_0.15_angstrom": {"Al1": [1.66, 7.56, 5.16], "Al5": [8.3, 3.86, 2.76], "Al7": [9.45, 1.27, 4.46], "Al10": [1.15, 5.18, 5.82], "Al13": [4.46, 8.89, 5.98], "Al14": [4.65, 1.66, 5.19], "Al16": [1.85, 2.4, 6.67], "Al17": [5.78, 3.75, 0.57], "Al25": [1.99, 7.2, 8.19], "Al26": [6.62, 7.02, 6.98], "Al28": [4.44, 0.63, 2.47], "Mg33": [9.88, 9.36, 6.73], "Mg34": [7.18, 3.49, 5.6], "Mg35": [4.89, 8.37, 9.34], "Mg37": [1.95, 2.33, 3.19], "Mg38": [3.98, 4.62, 6.13], "Mg39": [6.8, 9.28, 4.58], "Mg43": [2.51, 0.19, 0.6], "Mg45": [2.92, 7.01, 0.31], "O48": [1.09, 5.94, 9.09], "O49": [3.21, 9.7, 2.36], "O51": [7.1, 3.23, 1.59], "O52": [6.02, 5.32, -0.15], "O53": [2.12, 6.51, 6.57], "O54": [-0.1, 0.71, 0.27], "O56": [8.19, 2.46, 3.97], "O57": [2.22, 3.86, 5.83], "O58": [7.95, 7.81, 4.03], "O61": [5.28, 3.05, 6.1], "O62": [1.42, 0.47, 9.3], "O65": [5.42, 1.76, 3.58], "O68": [2.72, 6.93, 2.25], "O69": [5.77, 6.71, 8.42], "O70": [1.71, 8.68, 0.25], "O71": [5.79, 9.42, 2.86], "O72": [3.23, 1.68, 7.53], "O77": [5.42, 10.33, 5.63], "O79": [3.93, 0.03, 9.88], "O81": [3.7, 9.0, 7.52], "O83": [4.63, 4.0, 1.88], "O84": [7.54, 5.86, 5.94], "O85": [8.9, 10.0, 4.86], "O86": [0.33, 1.02, 3.26], "O87": [0.73, 0.18, 6.5], "O92": [8.09, 7.96, 7.42], "O94": [5.77, 0.94, 1.21], "O97": [2.95, 1.53, 4.7], "O98": [3.23, 8.42, 4.85], "O99": [5.74, 7.76, 5.71], "O104": [3.91, 5.2, 4.26], "C106": [10.86, 1.52, 5.86]}}, {"charge": "−1", "unpaired_electrons": 1, "carriers": "on or beside the defect", "lowest_of_the_charges_tried_at_fermi_levels": "above 3.34 eV and below 3.84 eV", "formation_energy_in_r2scan_ev": 7.47, "correction_included_in_hse06_ev": 0.06, "bonds_of_the_added_C": "O at 1.45, Al at 1.95, Al at 1.99, Mg at 2.45 Å", "atoms_with_most_spin": [{"atom": "C106", "spin": 0.71}], "other_minima": [{"uncorrected_energy_over_this_in_hse06_ev": 0.09, "unpaired_electrons": 1}], "unpaired_electrons_tried_in_either_method": [1, 3], "starts": {"HSE06": 2, "r²SCAN": 25}, "largest_force_ev_per_angstrom": 0.03, "relaxed_positions_of_atoms_that_moved_over_0.15_angstrom": {"Al3": [9.67, 1.35, 1.65], "Al7": [10.05, 1.07, 4.58], "Al9": [9.16, 6.38, 6.67], "Al10": [0.8, 4.48, 5.19], "Al16": [1.83, 2.25, 6.67], "Mg31": [6.83, 9.27, 1.24], "Mg32": [1.34, 8.5, 2.2], "Mg33": [9.72, 9.27, 6.77], "Mg37": [1.81, 2.32, 3.14], "Mg38": [3.7, 5.17, 6.19], "Mg44": [2.43, 10.01, 4.24], "Mg45": [2.57, 6.88, 0.16], "O50": [10.09, 7.56, 5.73], "O53": [2.28, 6.54, 6.58], "O54": [-0.14, 0.7, 0.17], "O55": [0.82, 2.91, 8.0], "O56": [10.61, 3.46, 4.03], "O57": [2.23, 3.7, 5.81], "O65": [6.46, 1.52, 4.16], "O72": [3.26, 1.61, 7.47], "O76": [0.94, 8.74, 4.31], "O80": [5.04, 7.9, 0.75], "O81": [3.36, 8.91, 7.37], "O85": [9.11, 10.03, 4.96], "O86": [0.43, 0.73, 3.03], "O87": [1.07, 0.99, 5.7], "O90": [9.6, 3.11, 1.61], "O100": [3.5, 7.12, 9.23], "C106": [9.32, 2.83, 4.2]}}, {"charge": "−2", "unpaired_electrons": 0, "carriers": "on or beside the defect", "formation_energy_in_r2scan_ev": 10.91, "correction_included_in_hse06_ev": 0.68, "bonds_of_the_added_C": "O at 1.67, Al at 1.89, Al at 1.90, Mg at 2.28 Å", "unpaired_electrons_tried_in_either_method": [0, 2], "starts": {"HSE06": 2, "r²SCAN": 32}, "largest_force_ev_per_angstrom": 0.04, "relaxed_positions_of_atoms_that_moved_over_0.15_angstrom": {"Al3": [9.65, 1.38, 1.55], "Al5": [8.48, 3.81, 2.74], "Al7": [9.84, 1.25, 4.39], "Al9": [9.21, 6.29, 6.54], "Al10": [0.99, 4.35, 5.31], "Al16": [1.91, 2.37, 6.84], "Al22": [2.96, 0.22, 8.45], "Al25": [2.12, 7.47, 8.1], "Mg32": [1.28, 8.55, 2.17], "Mg33": [9.63, 9.31, 6.71], "Mg34": [7.19, 2.93, 5.38], "Mg37": [1.91, 2.21, 3.02], "Mg38": [3.79, 5.36, 6.29], "Mg44": [2.33, 10.07, 4.25], "O50": [10.06, 7.57, 5.68], "O53": [2.27, 6.66, 6.58], "O54": [-0.2, 0.75, 0.07], "O55": [0.81, 3.02, 8.12], "O56": [8.57, 2.46, 3.89], "O57": [2.36, 3.97, 6.32], "O59": [1.22, 5.77, 4.29], "O63": [9.99, 4.77, 6.13], "O72": [3.32, 1.69, 7.64], "O73": [8.15, 0.53, 1.91], "O81": [3.29, 9.0, 7.36], "O86": [0.33, 0.68, 2.89], "O87": [0.85, 2.82, 4.47], "O92": [7.88, 8.19, 7.4], "O96": [4.23, 4.63, 8.12], "O97": [3.61, 1.28, 4.05], "C106": [11.39, 1.72, 5.38]}}, {"charge": "−3", "unpaired_electrons": 1, "carriers": "on or beside the defect", "lowest_of_the_charges_tried_at_fermi_levels": "above 3.84 eV", "formation_energy_in_r2scan_ev": 13.3, "correction_included_in_hse06_ev": 1.27, "bonds_of_the_added_C": "Al at 1.91, Al at 1.96, Mg at 2.18, Mg at 2.51 Å", "atoms_with_most_spin": [{"atom": "C106", "spin": 0.74}], "unpaired_electrons_tried_in_either_method": [1], "starts": {"HSE06": 1, "r²SCAN": 24}, "largest_force_ev_per_angstrom": 0.028, "relaxed_positions_of_atoms_that_moved_over_0.15_angstrom": {"Al3": [9.65, 1.29, 1.51], "Al5": [8.86, 3.72, 2.86], "Al7": [9.7, 1.28, 4.42], "Al10": [0.69, 4.43, 5.1], "Al11": [6.96, 1.72, 2.55], "Al14": [4.75, 1.37, 5.32], "Al16": [1.78, 2.27, 6.67], "Al28": [4.31, 0.68, 2.68], "Mg37": [1.72, 2.35, 3.15], "Mg38": [3.59, 5.18, 6.17], "Mg39": [6.88, 9.47, 4.37], "Mg43": [2.59, 0.16, 0.58], "O53": [2.24, 6.57, 6.58], "O54": [-0.23, 0.67, 0.03], "O56": [8.26, 2.35, 3.89], "O57": [2.16, 3.72, 5.74], "O58": [7.84, 7.78, 4.12], "O61": [5.46, 2.62, 6.25], "O62": [1.52, 0.52, 9.31], "O65": [5.72, 1.51, 3.79], "O72": [3.28, 1.62, 7.43], "O73": [8.12, 0.53, 1.91], "O81": [3.4, 8.93, 7.39], "O82": [6.53, 4.48, 4.28], "O85": [8.86, 10.07, 4.67], "O86": [0.3, 0.78, 3.0], "O87": [0.01, 3.38, 3.92], "O89": [8.68, 0.21, 8.2], "O90": [9.71, 3.04, 1.46], "O97": [3.28, 1.3, 4.31], "O104": [3.74, 5.21, 4.19], "C106": [11.0, 1.2, 5.87]}}]}